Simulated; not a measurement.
{"formula": "Y5Mg13Zn5", "space_group": "Cmcm", "property": "relaxed structure and formation energy", "method": {"name": "r²SCAN", "program": "dft", "known_error": "On alloys and other crystals with few anions or none in our tests, it missed measured formation enthalpies by 0.05 eV per atom and volumes by 1.5% on average. Its competing phases and elements may have used any of our builds. Put on one zero, their energies agreed within 0.13 meV per atom in nine of ten, but about one magnetic run in fifty ended in another state."}, "notes": ["A learned potential took the relaxation's first steps, and DFT finished it. No distortion of lower symmetry was looked for, except any that an order of spins or orbitals brings, so the crystal may be unstable against one.", "The hull is built from a list of measured and predicted phases of these elements, in the same method. Most of those were relaxed by a learned potential and then loosely by DFT, which in a few left the potential's cell as it was.", "In our tests the cohesive energies of 22 transition metals missed by 0.4 eV per atom on average, and a compound carries its elements' errors in proportion.", "The states at the Fermi level are averaged over about 0.1 eV.", "A label such as Y1 counts that element's sites, in the structure's order.", "The formation energy is relative to hcp Y (ferromagnetic in r²SCAN, unlike the real metal; the moments lower that metal by about 40 meV per Y atom), hcp Mg and hcp Zn.", "Our list of phases has no other structure of this formula, so none was compared."], "structure": {"cell": {"a": 4.506, "b": 18.219, "c": 25.213}, "sites": [["Y", "4c", 0, 0.436, 0.25], ["Y", "8f", 0, 0.3232, 0.6433], ["Y", "8f", 0, 0.4806, 0.1049], ["Mg", "4a", 0, 0, 0], ["Mg", "4c", 0, 0.1928, 0.25], ["Mg", "4c", 0, 0.7968, 0.25], ["Mg", "8f", 0, 0.0499, 0.1896], ["Mg", "8f", 0, 0.1518, 0.5669], ["Mg", "8f", 0, 0.2353, 0.0442], ["Mg", "8f", 0, 0.3117, 0.1556], ["Mg", "8f", 0, 0.3843, 0.5184], ["Zn", "4c", 0, 0.5988, 0.25], ["Zn", "8f", 0, 0.1005, 0.6691], ["Zn", "8f", 0, 0.0961, 0.0863]], "relaxed_in": "r²SCAN", "before_relaxation": {"source": "a guess, made by putting other elements into another crystal's structure, and relaxing or resizing it with learned potentials", "space_group": "Cmcm", "cell": {"a": 4.212, "b": 19.195, "c": 25.672}, "sites": [["Y", "4c", 0, 0.4424, 0.25], ["Y", "8f", 0, 0.3212, 0.6431], ["Y", "8f", 0, 0.4829, 0.1043], ["Mg", "4a", 0, 0, 0], ["Mg", "4c", 0, 0.1967, 0.25], ["Mg", "4c", 0, 0.8056, 0.25], ["Mg", "8f", 0, 0.0545, 0.1893], ["Mg", "8f", 0, 0.1507, 0.5691], ["Mg", "8f", 0, 0.234, 0.0449], ["Mg", "8f", 0, 0.3145, 0.1564], ["Mg", "8f", 0, 0.3828, 0.5161], ["Zn", "4c", 0, 0.6029, 0.25], ["Zn", "8f", 0, 0.0937, 0.6692], ["Zn", "8f", 0, 0.096, 0.0849]]}}, "values": {"formation_energy_eV_per_atom": -0.215, "energy_above_hull_meV_per_atom": 0, "cohesive_energy_eV_per_atom": 2.4, "band_gap_eV": 0.0, "states_at_fermi_level_per_eV_per_atom": 0.47, "unenhanced_sommerfeld_coefficient_mJ_per_K2_per_mol_of_atoms": 1.1, "density_g_per_cm3": 3.49, "volume_Å3_per_atom": 22.5, "magnetic_order": "none", "dimensions_of_bonding": 3, "is_polar": false, "nearest_neighbours_Å": {"Mg–Zn": 2.74, "Y–Zn": 2.97}, "neighbours": {"Y1": "5 Zn (1 at 2.97 and 4 at 3.11 Å), 8 Mg (2 at 3.29, 2 at 3.39 and 4 at 3.42 Å) and 2 Y at 3.75 Å", "Y2": "3 Zn (1 at 3.04 and 2 at 3.05 Å), 11 Mg at 3.34 to 3.67 Å and 1 Y at 3.70 Å", "Y3": "4 Zn (2 at 3.12 and 2 at 3.14 Å), 9 Mg at 3.29 to 3.57 Å and 2 Y at 3.70 and 3.75 Å", "Mg1": "2 Zn at 2.79 Å (180° apart), 6 Mg (4 at 3.12 and 2 at 3.24 Å) and 4 Y at 3.49 Å [cuboctahedron]", "Mg2, Mg3 and Mg7": "2 Zn at 2.77 to 2.83 Å, 6 Mg at 2.94 to 3.29 Å and 4 Y at 3.29 to 3.52 Å", "Mg4": "4 Zn (1 at 2.74, 1 at 2.79 and 2 at 2.86 Å), 2 Mg at 3.02 and 3.05 Å and 6 Y (2 at 3.35, 2 at 3.42 and 2 at 3.43 Å)", "Mg5": "1 Zn at 2.74 Å, 8 Mg at 3.10 to 3.24 Å and 3 Y (2 at 3.44 and 1 at 3.67 Å)", "Mg6": "1 Zn at 2.75 Å, 9 Mg at 3.10 to 3.21 Å and 2 Y at 3.53 Å [cuboctahedron]", "Mg8": "2 Zn at 2.85 Å, 7 Mg at 3.12 to 3.20 Å and 3 Y (1 at 3.29, 1 at 3.34 and 1 at 3.57 Å) [distorted cuboctahedron]", "Zn1": "6 Mg (2 at 2.83 and 4 at 2.86 Å) and 3 Y (1 at 2.97 and 2 at 3.04 Å)", "Zn2 and Zn3": "5 Mg at 2.74 to 2.85 Å and 4 Y at 3.05 to 3.14 Å"}, "lowest_mixture_of_other_formulas": [{"formula": "Y5Mg16Zn5", "space_group": "Cmcm", "share_of_atoms": 0.822, "formation_energy_eV_per_atom": -0.191, "structure_is_by_analogy": true}, {"formula": "YMgZn", "space_group": "P-62m", "share_of_atoms": 0.178, "formation_energy_eV_per_atom": -0.317, "structure_is_from": "the Materials Project"}], "energy_above_that_mixture_meV_per_atom": -1}, "notes_on_the_results": {"notes": ["The relaxed crystal is itself among the listed phases, one built by analogy with a form of Y₅Mg₁₃Cu₅.", "No lower state came from starting with parallel or opposed spins."]}, "run_times": {"relaxation_and_ground_state": ["The learned potential PET-MAD, first guess at the structure, which DFT may not use (46 atoms): 15 s on 4 vCPUs (AMD EPYC).", "r²SCAN single point, 13 runs: from 11 s (46 atoms, 40 k-points, light settings) to 79 s (92 atoms, 20 k-points, spin-polarised, light settings) on 16 vCPUs, summing to 7.9 min.", "r²SCAN relaxation (46 atoms, 40 k-points, 8 steps): 43 s on 16 vCPUs (AMD EPYC).", "r²SCAN single point with band energies (46 atoms, 54 k-points, bands at 62 k-points): 3.3 min on 16 vCPUs (Intel Xeon).", "Together these used 3.2 vCPU-hours."]}}